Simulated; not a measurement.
{"series": "Ions by the loss of F from TiF2Clₙ, in the gas", "what_changes": "the number of Cl ligands, n", "about": "These values are gathered from the members' own records, and the series may have further members that aren't given here. A pair of members is compared in the methods that have both. The methods disagree on it if two put it in opposite orders, each by more than any stated margin, and it's otherwise too close to tell if one is within that margin. Signs are counted likewise. A percentage is null where the mean size is within the margin. Agreement between methods doesn't show that they're right.", "quantities": [{"quantity": "the threshold at 0 K of dissociative attachment, with the electron on what is lost, in eV", "methods_and_checks": ["A threshold is the least energy that an electron has to bring for the parts at rest, with no barrier or resonance calculated, and a negative one means that the step gives out energy. Single points in PySCF, in a triple-zeta basis with diffuse functions (quadruple zeta for CCSD(T)), on ωB97X-D3(BJ) structures, with a shared spin–orbit shift and, unless the value is vertical, zero-point energy. A member may never have been made. Each ion has the lowest form that any start reached. Other isomers weren't searched for, and may lie lower. Thresholds of attachment aren't checked against measurements."], "members": [{"member": "e⁻ + TiF2 → TiF + F⁻", "ωB97M-V": 3.06, "PBE0-D3(BJ)": 3.04, "r²SCAN-D4": 3.16, "B2GP-PLYP-D3(BJ)": 3.1, "CCSD(T)": 3.24}, {"member": "e⁻ + TiF2Cl → TiFCl + F⁻", "ωB97M-V": 2.84, "PBE0-D3(BJ)": 2.9, "r²SCAN-D4": 3.1, "B2GP-PLYP-D3(BJ)": 2.86, "CCSD(T)": 3.04}, {"member": "e⁻ + TiF2Cl2 → TiFCl2 + F⁻", "ωB97M-V": 1.99, "PBE0-D3(BJ)": 2.16, "r²SCAN-D4": 2.54, "B2GP-PLYP-D3(BJ)": 2.2, "CCSD(T)": 2.26}], "agreement": {"margin": 0.05, "all methods": {"on_each_member's_sign": {"agree": 3, "disagree": 0}, "on_each_pair's_order": {"agree": 3, "disagree": 0}}, "PBE0-D3(BJ) against ωB97M-V": {"on_each_member's_sign": {"agree": 3, "disagree": 0}, "on_each_pair's_order": {"agree": 3, "disagree": 0}, "mean_difference": 0.07, "mean_absolute_difference_as_percent_of_the_mean_size": 3.2, "mean_absolute_difference_in_changes_between_members_as_percent_of_their_mean_size": 17.8}, "r²SCAN-D4 against ωB97M-V": {"on_each_member's_sign": {"agree": 3, "disagree": 0}, "on_each_pair's_order": {"agree": 3, "disagree": 0}, "mean_difference": 0.303, "mean_absolute_difference_as_percent_of_the_mean_size": 11.5, "mean_absolute_difference_in_changes_between_members_as_percent_of_their_mean_size": 42.1}, "B2GP-PLYP-D3(BJ) against ωB97M-V": {"on_each_member's_sign": {"agree": 3, "disagree": 0}, "on_each_pair's_order": {"agree": 3, "disagree": 0}, "mean_difference": 0.09, "mean_absolute_difference_as_percent_of_the_mean_size": 3.4, "mean_absolute_difference_in_changes_between_members_as_percent_of_their_mean_size": 17.8}, "CCSD(T) against ωB97M-V": {"on_each_member's_sign": {"agree": 3, "disagree": 0}, "on_each_pair's_order": {"agree": 3, "disagree": 0}, "mean_difference": 0.217, "mean_absolute_difference_as_percent_of_the_mean_size": 8.2, "mean_absolute_difference_in_changes_between_members_as_percent_of_their_mean_size": 8.4}}}, {"quantity": "the threshold at 0 K of dissociative ionisation, in eV", "methods_and_checks": ["A threshold is the least energy that an electron has to bring for the parts at rest, with no barrier or resonance calculated, and a negative one means that the step gives out energy. Single points in PySCF, in a triple-zeta basis with diffuse functions (quadruple zeta for CCSD(T)), on ωB97X-D3(BJ) structures, with a shared spin–orbit shift and, unless the value is vertical, zero-point energy. A member may never have been made. Each ion has the lowest form that any start reached. Other isomers weren't searched for, and may lie lower. The check that follows covers only the members that are marked as within it. On 16 measured thresholds of dissociative ionisation (of halomethanes, three hydrides and three carbonyls), ωB97M-V is off by a mean of 0.25 eV (2.1%), which passes the limit of 3% that was set beforehand, as do its trends."], "members": [{"member": "e⁻ + TiF2 → TiF⁺ + F + 2 e⁻", "ωB97M-V": 13.21, "PBE0-D3(BJ)": 13.26, "r²SCAN-D4": 13.58, "B2GP-PLYP-D3(BJ)": 13.34, "CCSD(T)": 13.51}, {"member": "e⁻ + TiF2Cl → TiFCl⁺ + F + 2 e⁻", "note": "In PBE0-D3(BJ) and r²SCAN-D4, TiFCl⁺ slid away from the electronic state that it started in.", "ωB97M-V": 14.15, "PBE0-D3(BJ)": 14.07, "r²SCAN-D4": 14.27, "B2GP-PLYP-D3(BJ)": 14.2, "CCSD(T)": 14.36}, {"member": "e⁻ + TiF2Cl2 → TiFCl2⁺ + F + 2 e⁻", "ωB97M-V": 14.62, "PBE0-D3(BJ)": 14.5, "r²SCAN-D4": 14.63, "B2GP-PLYP-D3(BJ)": 14.54, "CCSD(T)": 14.66}], "agreement": {"margin": 0.05, "all methods": {"on_each_member's_sign": {"agree": 3, "disagree": 0}, "on_each_pair's_order": {"agree": 3, "disagree": 0}}, "PBE0-D3(BJ) against ωB97M-V": {"on_each_member's_sign": {"agree": 3, "disagree": 0}, "on_each_pair's_order": {"agree": 3, "disagree": 0}, "mean_difference": -0.05, "mean_absolute_difference_as_percent_of_the_mean_size": 0.6, "mean_absolute_difference_in_changes_between_members_as_percent_of_their_mean_size": 12.1}, "r²SCAN-D4 against ωB97M-V": {"on_each_member's_sign": {"agree": 3, "disagree": 0}, "on_each_pair's_order": {"agree": 3, "disagree": 0}, "mean_difference": 0.167, "mean_absolute_difference_as_percent_of_the_mean_size": 1.2, "mean_absolute_difference_in_changes_between_members_as_percent_of_their_mean_size": 25.5}, "B2GP-PLYP-D3(BJ) against ωB97M-V": {"on_each_member's_sign": {"agree": 3, "disagree": 0}, "on_each_pair's_order": {"agree": 3, "disagree": 0}, "mean_difference": 0.0333, "mean_absolute_difference_as_percent_of_the_mean_size": 0.6, "mean_absolute_difference_in_changes_between_members_as_percent_of_their_mean_size": 14.9}, "CCSD(T) against ωB97M-V": {"on_each_member's_sign": {"agree": 3, "disagree": 0}, "on_each_pair's_order": {"agree": 3, "disagree": 0}, "mean_difference": 0.183, "mean_absolute_difference_as_percent_of_the_mean_size": 1.3, "mean_absolute_difference_in_changes_between_members_as_percent_of_their_mean_size": 18.4}}}, {"quantity": "the threshold at 0 K of dissociative attachment, with the electron on what remains, in eV", "methods_and_checks": ["A threshold is the least energy that an electron has to bring for the parts at rest, with no barrier or resonance calculated, and a negative one means that the step gives out energy. Single points in PySCF, in a triple-zeta basis with diffuse functions (quadruple zeta for CCSD(T)), on ωB97X-D3(BJ) structures, with a shared spin–orbit shift and, unless the value is vertical, zero-point energy. A member may never have been made. Each ion has the lowest form that any start reached. Other isomers weren't searched for, and may lie lower. Thresholds of attachment aren't checked against measurements."], "members": [{"member": "e⁻ + TiF2 → TiF⁻ + F", "ωB97M-V": 5.43, "PBE0-D3(BJ)": 5.45, "r²SCAN-D4": 5.72, "B2GP-PLYP-D3(BJ)": 5.54, "CCSD(T)": 5.5}, {"member": "e⁻ + TiF2Cl → TiFCl⁻ + F", "note": "The methods disagree on the spin of TiFCl⁻: the quartet is lower in PBE0-D3(BJ) and r²SCAN-D4, by up to 0.04 eV. The relaxed TiFCl⁻ is taken as the doublet in every method. In the reference determinant of B2GP-PLYP-D3(BJ), TiFCl⁻ is a mixture of spins (⟨S²⟩ is 0.93, against 0.75 for a pure doublet), which makes B2GP-PLYP-D3(BJ) less sure.", "ωB97M-V": 4.94, "PBE0-D3(BJ)": 5.11, "r²SCAN-D4": 5.38, "B2GP-PLYP-D3(BJ)": 5.14, "CCSD(T)": 5.15}, {"member": "e⁻ + TiF2Cl2 → TiFCl2⁻ + F", "note": "ωB97M-V is 0.43 eV from CCSD(T) for this value, so the main value is unsure. CCSD(T) is unsure, since its triples move it by 0.82 eV for this value.", "ωB97M-V": 3.49, "PBE0-D3(BJ)": 3.63, "r²SCAN-D4": 4.26, "B2GP-PLYP-D3(BJ)": 3.83, "CCSD(T)": 3.92}], "agreement": {"margin": 0.05, "all methods": {"on_each_member's_sign": {"agree": 3, "disagree": 0}, "on_each_pair's_order": {"agree": 3, "disagree": 0}}, "PBE0-D3(BJ) against ωB97M-V": {"on_each_member's_sign": {"agree": 3, "disagree": 0}, "on_each_pair's_order": {"agree": 3, "disagree": 0}, "mean_difference": 0.11, "mean_absolute_difference_as_percent_of_the_mean_size": 2.4, "mean_absolute_difference_in_changes_between_members_as_percent_of_their_mean_size": 7.7}, "r²SCAN-D4 against ωB97M-V": {"on_each_member's_sign": {"agree": 3, "disagree": 0}, "on_each_pair's_order": {"agree": 3, "disagree": 0}, "mean_difference": 0.5, "mean_absolute_difference_as_percent_of_the_mean_size": 10.8, "mean_absolute_difference_in_changes_between_members_as_percent_of_their_mean_size": 24.7}, "B2GP-PLYP-D3(BJ) against ωB97M-V": {"on_each_member's_sign": {"agree": 3, "disagree": 0}, "on_each_pair's_order": {"agree": 3, "disagree": 0}, "mean_difference": 0.217, "mean_absolute_difference_as_percent_of_the_mean_size": 4.7, "mean_absolute_difference_in_changes_between_members_as_percent_of_their_mean_size": 11.9}, "CCSD(T) against ωB97M-V": {"on_each_member's_sign": {"agree": 3, "disagree": 0}, "on_each_pair's_order": {"agree": 3, "disagree": 0}, "mean_difference": 0.237, "mean_absolute_difference_as_percent_of_the_mean_size": 5.1, "mean_absolute_difference_in_changes_between_members_as_percent_of_their_mean_size": 18.6}}}]}